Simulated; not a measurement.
{"formula": "Ag5Au12Ga2", "space_group": "C2/m", "property": "orbital make-up of the electronic states", "method": {"name": "r²SCAN, with Löwdin's projections of the states", "program": "our DFT code", "known_error": "In our tests on 61 crystals, our DFT code and VASP agreed within 0.05 eV on a centre and 1 point on a share nine times in ten, but another choice of orbitals often changes a share by 10 to 60% of itself, and typically moves a centre by 0.1 eV, or by 0.3 for an early metal's d and 0.7 for a metal's p."}, "notes": ["Our DFT code projects the states on free atoms' orbitals, made orthogonal by Löwdin's method, and our own script averages over energy, so counts and shares are approximate.", "A shell's centre is the mean energy of the middle 80% of its filled states, over all its element's atoms, and its marks are the means around their 10% and 90% points. Its count includes its share of the bonds, so a formally empty shell has one too.", "Energies are from the Fermi level, and states are counted down to −12 eV, or −17 for Ga 4s and Ga 4p. A shell may have gaps between its marks, so its centre is a mean and needn't be a level. Weight in a distant band can pull a mark far out, and the centre too.", "Densities of states are of both spins, and are converged to about 5%, except beside narrow peaks and in dips. Those at the Fermi level are averaged over about 0.1 eV, so beside a steep edge they take in its tail.", "These states are calculated without spin–orbit coupling, which would split Au 5d."], "caution": "Some of these results are doubtful; see the notes after them.", "structure": {"cell": {"a": 13.368, "b": 9.151, "c": 5.523, "beta": 97.01}, "sites": [["Ag", "2a", 0, 0, 0], ["Ag", "4i", 0.2237, 0, 0.0385], ["Ag", "4i", 0.3143, 0, 0.586], ["Au", "4i", 0.103, 0, 0.4729], ["Au", "4i", 0.4549, 0, 0.2322], ["Au", "8j", 0.0998, 0.2656, 0.1283], ["Au", "8j", 0.1916, 0.2484, 0.708], ["Ga", "4h", 0, 0.2538, 0.5]], "relaxed_in": "r²SCAN", "starting_structure": "a calculated one from the Alexandria database"}, "values": {"filled_shells": {"Ag 4d": {"electrons_per_atom": 9.9, "centre_eV": -4.54, "lower_mark_eV": -6.2, "upper_mark_eV": -3.0}, "Au 5d": {"electrons_per_atom": 9.7, "centre_eV": -4.54, "lower_mark_eV": -6.3, "upper_mark_eV": -2.8}, "Ga 4s": {"electrons_per_atom": 1.4, "centre_eV": -7.11, "lower_mark_eV": -9.6, "upper_mark_eV": -1.2}, "Ga 4p": {"electrons_per_atom": 2.6, "centre_eV": -4.27, "lower_mark_eV": -7.3, "upper_mark_eV": -0.7}}, "states_at_the_fermi_level_per_eV_per_atom": 0.24, "mean_states_per_eV_per_atom_in_ranges_from_the_fermi_level": {"−1.5 to 0 eV": 0.27, "−0.3 to 0 eV": 0.23, "0 to 0.3 eV": 0.26, "0 to 1.5 eV": 0.26}, "shares_at_the_fermi_level_percent": {"Au 5d": 19, "Ga 4p": 14, "Ga 4s": 4, "Ag 4d": 4, "the rest": 58}, "states_at_the_fermi_level_per_eV_per_atom_of_its_element": {"Ag 4d": 0.037, "Au 5d": 0.075, "Ga 4s": 0.096, "Ga 4p": 0.33}}, "ground_state": {"method": "r²SCAN", "program": "our DFT code", "energy_above_hull_meV_per_atom": 34, "magnetic_order": "none"}, "notes_on_the_results": {"notes": ["Within 1.5 eV of the Fermi level the density of states, per eV and atom and averaged over about 0.1 eV, is highest (0.30) at −1.15 eV. Within 1.5 eV of the Fermi level it is lowest (0.23) at −0.20 eV.", "The rest of the states lies in shells that aren't named, such as most elements' outer s, or in no orbital, as between the atoms. At the Fermi level it is so large that the named shells are a poor description. Most metals' empty p shells aren't projected on, so their neighbours' counts and shares take in part of that weight."]}, "run_times": {"this_property": ["Our DFT code, r²SCAN single point with density of states (19 atoms, 175 k-points, 972-point k-mesh for the density of states): 62 s on 16 vCPUs (AMD EPYC)."]}}